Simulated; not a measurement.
{"formula": "WMo2Te4Se2", "space_group": "P-6m2", "property": "relaxed structure and formation energy", "method": {"name": "r²SCAN+rVV10", "program": "our DFT code", "known_error": "On layered crystals in our tests, it missed measured formation enthalpies by 0.08 eV per atom and volumes by 1.9% on average. Its competing phases and elements may have used one too. Put on one zero, their energies agreed within 0.13 meV per atom in nine of ten, but about one magnetic run in fifty ended in another state."}, "notes": ["A learned potential took the relaxation's first steps, and DFT finished it. No distortion of lower symmetry was looked for, except any that an order of spins or orbitals brings, so the crystal may be unstable against one.", "The values with spin–orbit coupling rest on a further run, with no atom moved. All the others leave it out. In our tests on six compounds, our DFT code and VASP differed by 0.01 eV per atom on average in the coupling's effect on the formation energy.", "The hull is built from a list of measured and predicted phases of these elements, in the same method. Most of those were relaxed by a learned potential and then loosely by DFT, which in a few left the potential's cell as it was.", "In our tests the cohesive energies of 22 transition metals missed by 0.4 eV per atom on average, and a compound carries its elements' errors in proportion.", "A label such as Te1 counts that element's sites, in the structure's order.", "Through its 6 Se, W shares edges with 6 W. Through its 6 Te, Mo shares edges with 6 Mo.", "The formation energy is relative to bcc W, bcc Mo, trigonal Te and trigonal Se.", "Without spin–orbit coupling, a narrow gap in r²SCAN+rVV10 of a compound of Sb, Te, Hg or Tl can be too wide as well as too narrow.", "With spin–orbit coupling a gap in r²SCAN+rVV10 is usually too narrow, so it needn't be nearer the real one than the gap without."], "caution": "Some of these results are doubtful; see the notes after them.", "structure": {"cell": {"a": 3.451, "c": 21.523}, "sites": [["W", "1a", 0, 0, 0], ["Mo", "2h", "1/3", "2/3", 0.3167], ["Te", "2g", 0, 0, 0.2317], ["Te", "2g", 0, 0, 0.4017], ["Se", "2h", "1/3", "2/3", 0.0751]], "relaxed_in": "r²SCAN+rVV10", "before_relaxation": {"source": "a calculated one from the Alexandria database", "space_group": "P-6m2", "cell": {"a": 3.47, "c": 22.942}, "sites": [["W", "1a", 0, 0, 0], ["Mo", "2h", "1/3", "2/3", 0.3166], ["Te", "2g", 0, 0, 0.2363], ["Te", "2g", 0, 0, 0.3969], ["Se", "2h", "1/3", "2/3", 0.0711]]}}, "values": {"formation_energy_eV_per_atom": -0.367, "energy_above_hull_meV_per_atom": 42, "cohesive_energy_eV_per_atom": 4.35, "band_gap_eV": 0.62, "gap_is_direct": true, "least_direct_gap_eV": 0.62, "density_g_per_cm3": 7.81, "volume_Å3_per_atom": 24.67, "magnetic_order": "none", "formation_energy_with_spin_orbit_eV_per_atom": -0.352, "band_gap_with_spin_orbit_eV": 0.49, "least_direct_gap_with_spin_orbit_eV": 0.49, "dimensions_of_bonding": 2, "is_polar": false, "nearest_neighbours_Å": {"W–Se": 2.57, "Mo–Te": 2.7}, "neighbours": {"W": "6 Se at 2.57 Å and 6 W at 3.45 Å [WSe₆ trigonal prism]", "Mo": "6 Te at 2.70 Å [MoTe₆ trigonal prism]", "Te1": "3 Mo at 2.70 Å", "Te2": "3 Mo at 2.70 Å", "Se": "3 W at 2.57 Å"}, "shortest_distances_of_other_pairs_Å": {"Mo–Mo": 3.45}, "lowest_mixture_of_other_formulas": [{"formula": "MoTe2", "space_group": "P6_3/mmc", "share_of_atoms": 0.667, "formation_energy_eV_per_atom": -0.306, "structure_is_from": "the Materials Project"}, {"formula": "WSe2", "space_group": "P6_3/mmc", "share_of_atoms": 0.333, "formation_energy_eV_per_atom": -0.614, "structure_is_from": "the Materials Project"}], "energy_above_that_mixture_meV_per_atom": 42}, "notes_on_the_results": {"notes": ["With a gap as narrow as this crystal's, r²SCAN+rVV10 can put the wrong valley lowest, as it does in Ge.", "The strongest bonds, judged by their lengths, form layers, and the shortest contact between those is Te–Se at 3.92 Å.", "Another structure of this formula, one from the Materials Project in space group P3m1, lies 1 meV per atom below the crystal, which counts as a tie, and has nearly the same volume.", "No moments survive from a start with parallel spins.", "The band gap is direct, at H. The conduction bands are as low at K, to within 0.01 eV."]}, "run_times": {"relaxation_and_ground_state": ["The learned potential PET-MAD, first guess at the structure, which DFT may not use (9 atoms): 16 s on 4 vCPUs (AMD EPYC).", "Our DFT code, r²SCAN+rVV10 single point, 3 runs (9 atoms): from 14 s (49 k-points, spin-polarised) to 25 s (288 k-points) on 4 vCPUs (AMD EPYC), summing to 56 s.", "Our DFT code, r²SCAN+rVV10 relaxation, 2 runs (9 atoms): 9 s (242 k-points, 2 steps) and 15 s (162 k-points, 7 steps) on 16 vCPUs (AMD EPYC).", "Our DFT code, r²SCAN+rVV10 single point with band energies (9 atoms, 162 k-points, bands at 79 k-points): 14 s on 16 vCPUs (AMD EPYC).", "Our DFT code, r²SCAN+rVV10 single point with band energies (9 atoms, 162 k-points, bands at 27 k-points): 26 s on 4 vCPUs (AMD EPYC).", "Our DFT code, r²SCAN+rVV10+SOC single point with band energies, 2 runs (9 atoms, 98 k-points): 18 s (with a search for the band edges over many further k-points) and 23 s (bands at 10 k-points) on 16 vCPUs (AMD EPYC).", "Together these used 28 vCPU-minutes."]}}